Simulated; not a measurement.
{"formula": "TaMnNi14", "space_group": "P4/mmm", "property": "magnetocrystalline anisotropy and orbital moments", "method": {"name": "r²SCAN with spin–orbit coupling, in the projected form, by second variation, summed by tetrahedra", "program": "dft", "known_error": "On 20 ferromagnetic metals in our tests, given their measured structures and orders, it had the measured easy direction for 16 and the anisotropy constant within a factor of two for 10, but another order can reverse its sign. r²SCAN has no unique form for spins that can tilt. On 60 random magnets with small cells, in the DFT code but with smearing, older PAW data and coarser k-meshes, the spin–orbit part in its multicollinear form, which we trust less, differed from the projected form's by a median of 21%, and had the other sign for 6. In the projected form, second variation came within 10% of self-consistent runs for 56 of the 58 of those that had both."}, "notes": ["The anisotropy field is 2K/M, the magnetic hardness is √(K/μ₀M²), and the bound on the energy product is for a coercivity as large as that field.", "With so heavy an element, second variation can be a third off a self-consistent result.", "The anisotropy is for 0 K, and includes the dipolar energy. We haven't tested the orbital moments against measurements.", "An element's sites are numbered as they come in the structure.", "The remaining notes are on the crystal's structure and ground state.", "r²SCAN can give a metal moments that are too large, or that the real one lacks, and can choose the wrong order."], "structure": {"cell": {"a": 5.014, "c": 7.065}, "sites": [["Ta", "1a", 0, 0, 0], ["Mn", "1c", 0.5, 0.5, 0], ["Ni", "1b", 0, 0, 0.5], ["Ni", "1d", 0.5, 0.5, 0.5], ["Ni", "2e", 0, 0.5, 0.5], ["Ni", "2f", 0, 0.5, 0], ["Ni", "8r", 0.2514, 0.2514, 0.2581]], "relaxed_in": "r²SCAN", "starting_structure": "a calculated one from the Alexandria database"}, "values": {"anisotropy_constant_MJ_per_m3": 0.66, "anisotropy_energy_meV_per_magnetic_atom": 0.056, "easy_axis": "c", "direction_is_clear_of_the_k_point_error": true, "anisotropy_field_T": 2.2, "magnetic_hardness_parameter": 1.23, "bound_on_the_energy_product_kJ_per_m3": 108, "spin_magnetisation_T": 0.74, "orbital_moments_μB": {"spins along c": {"Ta": 0.002, "Mn": 0.016, "Ni1": 0.086, "Ni2": 0.076, "Ni3": 0.046, "Ni4": 0.015, "Ni5": 0.039}, "spins along a": {"Ta": 0.001, "Mn": 0.019, "Ni1": 0.083, "Ni2": 0.073, "Ni3": 0.049, "Ni4": 0.018, "Ni5": 0.034}}}, "ground_state": {"method": "r²SCAN", "program": "dft", "energy_above_hull_meV_per_atom": 43, "magnetic_order": "ferromagnetic"}, "notes_on_the_results": {"notes": ["Spin–orbit coupling is added to the collinear state by second variation. In r²SCAN the spin moments within atomic spheres are Ta −0.16, Mn 3.66, Ni1 0.95, Ni2 0.77, Ni3 0.78, Ni4 0.35, Ni5 0.58 μB. The magnetic atoms are taken to be those of Mn, Ni1, Ni2, Ni3 and Ni5.", "The easy axis is c. Spins at right angles to it, along a, cost 0.056 meV per magnetic atom more, so K = 0.66 MJ/m³, to within about 0.14 from the k-points and how they are summed.", "In meV per magnetic atom, the energy along a less that along c is made of +0.0312 from spin–orbit coupling in second variation with smearing, +0.0233 from removing the smearing and +0.0015 from the dipolar fields between the atoms (without a sample's shape). Half the change in each element's spin–orbit energy is Ta +0.0030, Mn −0.0012, Ni +0.0320. That splits what two elements cause together equally between them, and would add up to the first part if second order were exact. The shares leave out what removing the smearing adds, so they are at best a rough guide to which element causes the anisotropy.", "Orbital moments are means over a site's atoms, projected on orthogonalised (Löwdin) atomic orbitals, in second variation, and positive where parallel to the atom's spin.", "The dipolar part is summed over the spin density of the run without spin–orbit coupling. It leaves out each atom's field on itself, taking an atom to be all the points that lie nearest to it.", "In its projected form, r²SCAN sees the spin density only along the direction that is being tested, so a tilt of the spins away from that direction has no exchange field.", "By the DFT code's own check, the state without spin–orbit coupling may be unstable. No lower one was sought, and it could have another anisotropy.", "The finest k-mesh has 5,832 points. The directions' energies are summed on it by tetrahedra, which have no smearing but converge more slowly with the k-mesh. The density, the spin and orbital moments and the elements' shares have a Gaussian smearing of 0.1 eV. The PAW data and the cutoff, of 528 eV, are the defaults of the DFT code."]}, "run_times": {"this_property": ["r²SCAN single point (16 atoms, 216 k-points, spin-polarised): 29 s on 8 vCPUs (Intel Xeon).", "NumPy and SciPy, dipolar sum over the spin density: 7 s on 8 vCPUs (Intel Xeon).", "r²SCAN single point with force-theorem magnetic anisotropy, continued from the converged state, 2 runs (16 atoms, 216 k-points, spin-polarised): 4.3 min (1,728-point k-mesh for the non-self-consistent bands) and 9.8 min (5,832-point k-mesh for the non-self-consistent bands) on 8 vCPUs (Intel Xeon).", "Together these used 2.0 vCPU-hours."]}}